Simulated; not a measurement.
{"formula": "AgZnF3", "space_group": "P4/mbm", "property": "spin–orbit splittings at the band edges", "method": {"name": "r²SCAN with spin–orbit coupling", "program": "dft", "known_error": "In our tests on 11 semiconductors with no atom heavier than tellurium, r²SCAN's split-off energies were typically 5% under the measured ones (in Carrier and Wei, arXiv:cond-mat/0403409), while its gaps are usually too narrow, and its spin splittings have had only one test against measurement (Sakano et al., arXiv:1205.3005)."}, "notes": ["The bands, and so the gap, were made self-consistent with spin–orbit coupling, with no atom moved.", "The crystal has an inversion, which with time reversal keeps every level twofold, so no band's spins are split.", "The remaining notes are on the crystal's structure and ground state.", "r²SCAN puts Cu's and Ag's filled d levels too high, so such a compound's gap is typically 1 to 2 eV too narrow, and can close."], "values": {"r²SCAN_gap_without_the_coupling_eV": 1.84, "r²SCAN_gap_with_the_coupling_eV": 1.77, "valence_top_at": "Γ", "conduction_bottom_at": "Γ", "valence_spin_splitting_meV": 0, "valence_spin_splitting_coefficient_α_eV_Å": 0, "conduction_spin_splitting_meV": 0, "conduction_spin_splitting_coefficient_α_eV_Å": 0}, "structure": {"cell": {"a": 5.537, "c": 4.037}, "sites": [["Ag", "2c", 0, 0.5, 0.5], ["Zn", "2a", 0, 0, 0], ["F", "2b", 0, 0, 0.5], ["F", "4g", 0.1852, 0.6852, 0]], "relaxed_in": "r²SCAN", "starting_structure": "a calculated one from the Alexandria database"}, "ground_state": {"method": "r²SCAN", "program": "dft", "energy_above_hull_meV_per_atom": 0, "magnetic_order": "none"}, "notes_on_the_results": {"notes": ["Without the coupling, neither edge is a threefold level that lies clear of the other bands, so no split-off energy is given."]}, "run_times": {"this_property": ["r²SCAN+SOC single point with band energies (10 atoms, 72 k-points, with a search for the band edges over many further k-points): 5 s on 16 vCPUs (AMD EPYC)."]}}